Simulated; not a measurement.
{"formula": "Sr2Cu2ZnO2Se2", "space_group": "I4/mmm", "property": "Raman spectrum", "method": {"name": "harmonic modes at Γ, from force constants, Born charges and Raman tensors by perturbation theory in r²SCAN, with Placzek's formula for a powder's areas at 532 nm and 300 K, off resonance", "program": "The DFT code, with our own scripts for the modes, their symmetries and their areas", "known_error": "In our tests on 40 insulators, half of 110 measured Raman lines were met within 1.4%, and nine in ten within 7%; the line of largest area was the one that is measured strongest in 8 of 10 crystals (whose spectra we took from memory), and no efficiency was set against a measured one."}, "notes": ["Strongest means of largest area. Widths aren't calculated, and a narrow line may stand taller.", "The remaining notes are on the crystal's structure and ground state.", "r²SCAN binds monovalent Cu in oxides too weakly against divalent Cu and the metal, by about 0.1 eV for each Cu atom in our test against measurement. So it makes Cu₂O unstable against CuO and Cu, though the real one is stable.", "r²SCAN puts Cu's and Ag's filled d levels too high, so such a compound's gap is typically 0.6 to 1.1 eV too narrow, and can close."], "caution": "Some of these results are doubtful; see the notes after them.", "structure": {"cell": {"a": 4.051, "c": 18.444}, "sites": [["Sr", "4e", 0, 0, 0.4121], ["Cu", "4d", 0, 0.5, 0.25], ["Zn", "2a", 0, 0, 0], ["O", "4c", 0, 0.5, 0], ["Se", "4e", 0, 0, 0.1699]], "relaxed_in": "r²SCAN", "starting_structure": "a calculated one from the Alexandria database"}, "values": {"lines_allowed_by_symmetry": 6, "strongest_line_cm-1": 99, "strongest_line_percent_of_area": 50, "strongest_line_efficiency_1e-9_per_cm_per_sr": 670, "total_efficiency_1e-9_per_cm_per_sr": 1300, "lines": [{"frequency_cm-1": 38, "symmetry": "Eg", "area_percent_of_strongest": null, "kinetic_energy_and_motion": "Cu 66%, Se 30%"}, {"frequency_cm-1": 99, "symmetry": "B1g", "area_percent_of_strongest": 100, "kinetic_energy_and_motion": "Cu 100%"}, {"frequency_cm-1": 107, "symmetry": "Eg", "area_percent_of_strongest": "<1", "kinetic_energy_and_motion": "Sr 87%"}, {"frequency_cm-1": 165, "symmetry": "Eg", "area_percent_of_strongest": 3, "kinetic_energy_and_motion": "Se 68%, Cu 23%"}, {"frequency_cm-1": 165, "symmetry": "A1g", "area_percent_of_strongest": 29, "kinetic_energy_and_motion": "Se 78%, Sr 22%"}, {"frequency_cm-1": 204, "symmetry": "A1g", "area_percent_of_strongest": 68, "kinetic_energy_and_motion": "Sr 78%, Se 22%"}], "optical_modes_by_where_symmetry_allows_them": {"Raman": "2A1g + B1g + 3Eg", "infrared": "4A2u + 5Eu", "neither Raman nor infrared": "B2u"}, "mean_electronic_permittivity": 6.51}, "ground_state": {"method": "r²SCAN", "program": "dft", "energy_above_hull_meV_per_atom": 20, "magnetic_order": "none"}, "notes_on_the_results": {"notes": ["Its lines under 50 cm⁻¹ aren't counted among the strongest, in the shares or in the efficiencies. They lie close to the laser's own line, and their areas go nearly as the inverse square of an unsure frequency. As calculated, and in percent of the strongest line above 50 cm⁻¹, the area is 132 at 38 cm⁻¹.", "The line at 204 cm⁻¹ is 68% as strong as the strongest, so the calculation's error could make them change places.", "In the vibration at 99 cm⁻¹, with the largest move of an atom taken as 0.1 Å, the first-order changes of length include −0.06 to +0.06 Å for Cu–Se (2.51 Å long).", "With a least direct gap of only 1.15 eV in r²SCAN, the Raman strengths are rough, and in our test a gap of 1.2 eV gave ZnO the wrong strongest line. They grow fast as a gap narrows, so any error in the gap shows in them, and a laser of 2.33 eV that is near the real gap, or above it, gives other strengths, by resonance.", "A separate calculation of its harmonic spectrum, by frozen waves, found no imaginary mode at its own wavevectors."]}, "run_times": {"this_property": ["r²SCAN DFPT Γ-point phonons, permittivity and Born charges with their ground state (9 atoms, 144 k-points, 576-point k-mesh for the density and further k-points of its own for the field's response): 51 s on 16 vCPUs (AMD EPYC).", "r²SCAN DFPT Raman tensors and χ⁽²⁾ with their ground state (9 atoms, 64 k-points, 512-point k-mesh for the density and further k-points of its own for the field's response): 4.5 min on 16 vCPUs (Intel Xeon).", "Together these used 85 vCPU-minutes."]}}